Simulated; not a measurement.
{"formula": "Ca3Rh3Ge8", "space_group": "C2/m", "property": "plasma frequency and Fermi velocity", "method": {"name": "r²SCAN", "program": "The DFT code and BoltzTraP2 26.3.1", "known_error": "In our tests on 28 metals, its plasma frequencies missed the measured ones by 13% in the median and were mostly too high, most of all in the magnets Fe and FeSn, at 1.7 and 2.6 times the measured."}, "notes": ["BoltzTraP2 interpolated the bands from 686 irreducible k-points. The sums over the Fermi surface are at 300 K, without spin–orbit coupling. The plasma frequency is Drude's, unscreened. All electrons are taken to have one mean free path λ, which isn't calculated. Correlations that make electrons heavier are left out."], "values": {"plasma_frequency_eV": 2.94, "rms_fermi_velocity_1e5_m_per_s": 4.09, "resistivity_times_mean_free_path_1e-16_ohm_m2": 25.4, "lowest_plasma_frequency_eV": 2.16, "highest_plasma_frequency_eV": 3.76, "resistivity_times_mean_free_path_along_best_axis_1e-16_ohm_m2": 16.3, "resistivity_times_mean_free_path_along_worst_axis_1e-16_ohm_m2": 40.4}, "structure": {"cell": {"a": 15.793, "b": 4.358, "c": 8.571, "beta": 117.99}, "sites": [["Ca", "2a", 0, 0, 0], ["Ca", "4i", 0.287, 0, 0.3256], ["Rh", "2c", 0, 0, 0.5], ["Rh", "4i", 0.3213, 0, 0.9915], ["Ge", "4i", 0.1245, 0, 0.4037], ["Ge", "4i", 0.1456, 0, 0.8519], ["Ge", "4i", 0.3614, 0, 0.7446], ["Ge", "4i", 0.481, 0, 0.3006]], "relaxed_in": "r²SCAN", "starting_structure": "a calculated one from the Alexandria database"}, "ground_state": {"method": "r²SCAN", "program": "dft", "energy_above_hull_meV_per_atom": 144, "magnetic_order": "none"}, "notes_on_the_results": {"notes": ["The plasma frequency is 3.76 eV along b, 2.65 at 12° from the normal to the bc plane and 2.16 at 12° from c, with a root mean square of 2.94. On their own k-mesh, these sums have 0.37 states per eV and atom at the Fermi level.", "The resistivity times λ is 16.3 × 10⁻¹⁶ Ω m² along b, 31.2 at 12° from the normal to the bc plane and 40.4 at 12° from c, with a harmonic mean of 25.4."]}, "run_times": {"this_property": ["r²SCAN single point with band energies, 5 runs (14 atoms, 200 k-points): from 29 s (bands at 239 k-points) to 82 s (bands at 686 k-points) on 16 vCPUs (Intel Xeon), summing to 4.1 min.", "BoltzTraP2, band interpolation and Boltzmann transport, 3 runs (14 atoms, 6 bands): from 2 s (95 irreducible k-points) to 3 s (686 irreducible k-points) on 4 vCPUs (AMD EPYC), summing to 7 s.", "Together these used 66 vCPU-minutes."]}}